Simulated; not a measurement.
{"series": "The ions of ZrHₙF2, in the gas", "what_changes": "the number of H ligands, n", "about": "These values are gathered from the members' own records, and the series may have further members that aren't given here. A pair of members is compared in the methods that have both. The methods disagree on it if two put it in opposite orders, each by more than any stated margin, and it's otherwise too close to tell if one is within that margin. Signs are counted likewise. A percentage is null where the mean size is within the margin. Agreement between methods doesn't show that they're right.", "quantities": [{"quantity": "the vertical ionisation energy, in eV", "methods_and_checks": ["Single points in PySCF, in a triple-zeta basis with diffuse functions (quadruple zeta for CCSD(T)), on ωB97X-D3(BJ) structures, with a shared spin–orbit shift and, unless the value is vertical, zero-point energy. A member may never have been made. The check that follows covers only the members that are marked as within it. On 24 measured vertical ionisation energies of transition metals' compounds (d⁰ and d¹⁰ halides and oxides, metallocenes and two carbonyls), ωB97M-V is off by a mean of 0.22 eV (2.3%), which passes the limit of 5% that was set beforehand, as do its trends."], "members": [{"member": "ZrHF2", "ωB97M-V": 8.04, "PBE0-D3(BJ)": 8.11, "r²SCAN-D4": 8.06, "B2GP-PLYP-D3(BJ)": 8.09, "CCSD(T)": 8.08}, {"member": "ZrH2F2", "ωB97M-V": 11.39, "PBE0-D3(BJ)": 11.13, "r²SCAN-D4": 10.95, "B2GP-PLYP-D3(BJ)": 11.27, "CCSD(T)": 11.35}], "agreement": {"margin": 0.05, "all methods": {"on_each_member's_sign": {"agree": 2, "disagree": 0}, "on_each_pair's_order": {"agree": 1, "disagree": 0}}, "PBE0-D3(BJ) against ωB97M-V": {"on_each_member's_sign": {"agree": 2, "disagree": 0}, "on_each_pair's_order": {"agree": 1, "disagree": 0}, "mean_difference": -0.095, "mean_absolute_difference_as_percent_of_the_mean_size": 1.7, "mean_absolute_difference_in_changes_between_members_as_percent_of_their_mean_size": 9.9}, "r²SCAN-D4 against ωB97M-V": {"on_each_member's_sign": {"agree": 2, "disagree": 0}, "on_each_pair's_order": {"agree": 1, "disagree": 0}, "mean_difference": -0.21, "mean_absolute_difference_as_percent_of_the_mean_size": 2.4, "mean_absolute_difference_in_changes_between_members_as_percent_of_their_mean_size": 13.7}, "B2GP-PLYP-D3(BJ) against ωB97M-V": {"on_each_member's_sign": {"agree": 2, "disagree": 0}, "on_each_pair's_order": {"agree": 1, "disagree": 0}, "mean_difference": -0.035, "mean_absolute_difference_as_percent_of_the_mean_size": 0.9, "mean_absolute_difference_in_changes_between_members_as_percent_of_their_mean_size": 5.1}, "CCSD(T) against ωB97M-V": {"on_each_member's_sign": {"agree": 2, "disagree": 0}, "on_each_pair's_order": {"agree": 1, "disagree": 0}, "mean_difference": 0.0, "mean_absolute_difference_as_percent_of_the_mean_size": 0.4, "mean_absolute_difference_in_changes_between_members_as_percent_of_their_mean_size": 2.4}}}, {"quantity": "the adiabatic ionisation energy, in eV", "methods_and_checks": ["Single points in PySCF, in a triple-zeta basis with diffuse functions (quadruple zeta for CCSD(T)), on ωB97X-D3(BJ) structures, with a shared spin–orbit shift and, unless the value is vertical, zero-point energy. A member may never have been made. Each ion has the lowest form that any start reached. Other isomers weren't searched for, and may lie lower. The check that follows covers only the members that are marked as within it. On 23 measured adiabatic ionisation energies of transition metals' compounds (small oxides, carbonyls, Cp compounds and three monofluorides), ωB97M-V is off by a mean of 0.22 eV (2.9%), which passes the limit of 5% that was set beforehand, as do its trends."], "members": [{"member": "ZrHF2", "ωB97M-V": 7.69, "PBE0-D3(BJ)": 7.71, "r²SCAN-D4": 7.67, "B2GP-PLYP-D3(BJ)": 7.74, "CCSD(T)": 7.72}, {"member": "ZrH2F2", "note": "ZrH2F2⁺ has 1 new H–H contact at a bonding distance (0.78 Å). So this value isn't comparable with an intact ion's.", "ωB97M-V": 8.62, "PBE0-D3(BJ)": 8.56, "r²SCAN-D4": 8.54, "B2GP-PLYP-D3(BJ)": 8.6, "CCSD(T)": 8.7}], "agreement": {"margin": 0.05, "all methods": {"on_each_member's_sign": {"agree": 2, "disagree": 0}, "on_each_pair's_order": {"agree": 1, "disagree": 0}}, "PBE0-D3(BJ) against ωB97M-V": {"on_each_member's_sign": {"agree": 2, "disagree": 0}, "on_each_pair's_order": {"agree": 1, "disagree": 0}, "mean_difference": -0.02, "mean_absolute_difference_as_percent_of_the_mean_size": 0.5, "mean_absolute_difference_in_changes_between_members_as_percent_of_their_mean_size": 8.6}, "r²SCAN-D4 against ωB97M-V": {"on_each_member's_sign": {"agree": 2, "disagree": 0}, "on_each_pair's_order": {"agree": 1, "disagree": 0}, "mean_difference": -0.05, "mean_absolute_difference_as_percent_of_the_mean_size": 0.6, "mean_absolute_difference_in_changes_between_members_as_percent_of_their_mean_size": 6.5}, "B2GP-PLYP-D3(BJ) against ωB97M-V": {"on_each_member's_sign": {"agree": 2, "disagree": 0}, "on_each_pair's_order": {"agree": 1, "disagree": 0}, "mean_difference": 0.015, "mean_absolute_difference_as_percent_of_the_mean_size": 0.4, "mean_absolute_difference_in_changes_between_members_as_percent_of_their_mean_size": 7.5}, "CCSD(T) against ωB97M-V": {"on_each_member's_sign": {"agree": 2, "disagree": 0}, "on_each_pair's_order": {"agree": 1, "disagree": 0}, "mean_difference": 0.055, "mean_absolute_difference_as_percent_of_the_mean_size": 0.7, "mean_absolute_difference_in_changes_between_members_as_percent_of_their_mean_size": 5.4}}}, {"quantity": "the adiabatic electron affinity, in eV", "methods_and_checks": ["Single points in PySCF, in a triple-zeta basis with diffuse functions (quadruple zeta for CCSD(T)), on ωB97X-D3(BJ) structures, with a shared spin–orbit shift and, unless the value is vertical, zero-point energy. A member may never have been made. Each ion has the lowest form that any start reached. Other isomers weren't searched for, and may lie lower. The check that follows covers only the members that are marked as within it. On 36 measured adiabatic electron affinities of transition metals' compounds (mostly oxides and carbonyls, with only two halides), ωB97M-V is off by a mean of 0.20 eV (9.8%), which passes the limit of 12% that was set beforehand, as do its trends."], "members": [{"member": "ZrHF2", "ωB97M-V": 0.82, "PBE0-D3(BJ)": 0.8, "r²SCAN-D4": 0.85, "B2GP-PLYP-D3(BJ)": 0.81, "CCSD(T)": 0.93}, {"member": "ZrH2F2", "ωB97M-V": 0.81, "PBE0-D3(BJ)": 0.8, "r²SCAN-D4": 0.8, "B2GP-PLYP-D3(BJ)": 0.73, "CCSD(T)": 0.77}], "agreement": {"margin": 0.05, "all methods": {"on_each_member's_sign": {"agree": 2, "disagree": 0}, "on_each_pair's_order": {"agree": 0, "disagree": 0, "too_close_to_tell": 1}}, "PBE0-D3(BJ) against ωB97M-V": {"on_each_member's_sign": {"agree": 2, "disagree": 0}, "on_each_pair's_order": {"agree": 0, "disagree": 0, "too_close_to_tell": 1}, "mean_difference": -0.015, "mean_absolute_difference_as_percent_of_the_mean_size": 1.8, "mean_absolute_difference_in_changes_between_members_as_percent_of_their_mean_size": null}, "r²SCAN-D4 against ωB97M-V": {"on_each_member's_sign": {"agree": 2, "disagree": 0}, "on_each_pair's_order": {"agree": 0, "disagree": 0, "too_close_to_tell": 1}, "mean_difference": 0.01, "mean_absolute_difference_as_percent_of_the_mean_size": 2.5, "mean_absolute_difference_in_changes_between_members_as_percent_of_their_mean_size": null}, "B2GP-PLYP-D3(BJ) against ωB97M-V": {"on_each_member's_sign": {"agree": 2, "disagree": 0}, "on_each_pair's_order": {"agree": 0, "disagree": 0, "too_close_to_tell": 1}, "mean_difference": -0.045, "mean_absolute_difference_as_percent_of_the_mean_size": 5.5, "mean_absolute_difference_in_changes_between_members_as_percent_of_their_mean_size": null}, "CCSD(T) against ωB97M-V": {"on_each_member's_sign": {"agree": 2, "disagree": 0}, "on_each_pair's_order": {"agree": 0, "disagree": 0, "too_close_to_tell": 1}, "mean_difference": 0.035, "mean_absolute_difference_as_percent_of_the_mean_size": 9.2, "mean_absolute_difference_in_changes_between_members_as_percent_of_their_mean_size": null}}}, {"quantity": "the peak of the total cross section for ionisation by electrons, in Å²", "methods_and_checks": ["The binary-encounter-Bethe (BEB) model, on PySCF's Hartree–Fock orbitals with its threshold moved to DFT's ionisation energy, or on G₀W₀'s levels from ωB97X-D3(BJ). Both have core potentials beyond Ne. On 1 measured peak cross section of a transition metal's compound, BEB on Hartree–Fock's levels is off by 0.30 Å² (2.0%), but that is too few to judge."], "members": [{"member": "ZrHF2", "BEB on Hartree–Fock's levels": 6.4, "BEB on G₀W₀'s levels": 7.44}, {"member": "ZrH2F2", "BEB on Hartree–Fock's levels": 6.43, "BEB on G₀W₀'s levels": 7.44}], "agreement": {"BEB on G₀W₀'s levels against BEB on Hartree–Fock's levels": {"on_each_member's_sign": {"agree": 2, "disagree": 0}, "on_each_pair's_order": {"agree": 0, "disagree": 0, "too_close_to_tell": 1}, "mean_difference": 1.03, "mean_absolute_difference_as_percent_of_the_mean_size": 16.0, "mean_absolute_difference_in_changes_between_members_as_percent_of_their_mean_size": 100.0}}}, {"quantity": "the mean static electronic polarisability, in Å³", "methods_and_checks": ["ωB97M-V without its VV10 term, in PySCF, with all electrons in x2c-TZVPPall and diffuse functions. The polarisability is the electronic part alone, from the dipole in small static fields. The check that follows covers only the members that are marked as within it. On 16 measured polarisabilities (of hydrides, halides, three metallocenes and OsO4), ωB97M-V is off by a mean of 0.31 Å³ (3.6%), which passes the limit of 6% that was set beforehand, as do its trends."], "members": [{"member": "ZrHF2", "ωB97M-V": 7.59}, {"member": "ZrH2F2", "ωB97M-V": 6.48}]}]}